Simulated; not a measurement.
{"formula": "Li2V2(PO4)3", "space_group": "P2_1/c", "property": "refractive index and optical absorption", "method": {"name": "r²SCAN+U by independent particles, moved to HSE06's gap, without excitons, local fields, phonons or spin–orbit coupling", "program": "dft", "known_error": "We have no test on magnets, and in our tests on 54 other crystals with direct gaps over 1.2 eV, it missed the refractive index measured below the gap by 3% on average."}, "notes": ["HSE06 can hold up moments and open a false gap in a compound that is really a metal, as many with one d electron or a mixed valence are.", "The onsets share the error of HSE06's gap. In our tests on seven magnetic oxides of Ti or V, HSE06's gap was 0.9 to 2.2 eV wider than the measured one.", "Coordinates of k are in the reciprocal axes of the conventional cell.", "The remaining notes are on the crystal's structure and ground state.", "In our tests on oxides, the gap in r²SCAN with a U missed measured ones by 0.5 eV on average, and was about as often too wide as too narrow.", "r²SCAN+U can choose the wrong magnetic order, or give one to a crystal that really has none."], "caution": "Some of these results are doubtful; see the notes after them.", "values": {"refractive_index_at_long_wavelengths": 1.96, "electronic_permittivity": 3.83, "refractive_index_at_589_nm": 1.24, "refractive_index_at_589_nm_by_polarisation": {"along b": 0.96, "at 12° from c": 1.44, "at 23° from a": 1.54}, "birefringence_at_long_wavelengths": 0.175, "birefringence_at_589_nm": 0.581, "abbe_number": null, "onset_of_direct_absorption_at_1_per_μm_eV": 1.66, "onset_above_band_gap_eV": 0.03, "onset_of_direct_absorption_at_10_per_μm_eV": 1.7, "direct_absorption_at_589_nm_per_μm": 12, "efficiency_of_an_ideal_solar_cell_0.5_μm_thick_by_direct_absorption_percent": 22.6}, "structure": {"cell": {"a": 8.539, "b": 8.655, "c": 14.607, "beta": 125.42}, "sites": [["Li", "4e", 0.0312, 0.2187, 0.319], ["Li", "4e", 0.4048, 0.2263, 0.1875], ["V", "4e", 0.1436, 0.5345, 0.3891], ["V", "4e", 0.3685, 0.534, 0.1145], ["P", "4e", 0.0404, 0.1059, 0.6474], ["P", "4e", 0.2496, 0.6035, 0.6457], ["P", "4e", 0.4622, 0.2483, 1.0005], ["O", "4e", 0.0059, 0.2323, 0.1766], ["O", "4e", 0.0654, 0.5125, 0.2356], ["O", "4e", 0.0815, 0.5998, 0.6567], ["O", "4e", 0.1287, 0.5488, 0.9656], ["O", "4e", 0.1747, 0.5597, 0.5238], ["O", "4e", 0.2272, 0.1088, 0.6552], ["O", "4e", 0.2675, 0.1635, 0.9205], ["O", "4e", 0.3344, 0.735, 0.1737], ["O", "4e", 0.3748, 0.6301, 0.4372], ["O", "4e", 0.401, 0.0176, 0.2229], ["O", "4e", 0.4493, 0.1703, 0.5882], ["O", "4e", 0.4854, 0.1417, 0.4287]], "relaxed_in": "r²SCAN+U (U = 1 eV on V)", "starting_structure": "a calculated one from the Materials Project"}, "ground_state": {"method": "r²SCAN+U", "program": "dft", "energy_above_hull_meV_per_atom": 13, "magnetic_order": "ferromagnetic", "kind_of_order_is_decided_in_this_method": false}, "notes_on_the_results": {"notes": ["Every transition is moved up by 1.21 eV, which makes the least direct gap 1.66 eV, as in HSE06. The band gap in HSE06 is 1.63 eV, and without phonons nothing is absorbed between the two.", "The transition across r²SCAN+U's least direct gap, at a point near k = (0.48, 0.4, 0), is weak: its Kane energy 2|p|²/m is 0.02 eV, as a mean over polarisations. Several states lie at each end, and the Kane energy is summed over those at one end. No transition at that point up to 3.0 eV higher has a mean Kane energy of 1 eV. But absorption is strong just above that gap, so the transition across the least direct gap doesn't describe the edge.", "The polarisations' onsets lie close together: their spread, from where one reaches 1 per μm to where all do, is 0.03 eV.", "Up to 9 eV, the mean ε₂, smoothed by 0.1 eV, has peaks of 4.2 at 1.8 eV, 1.6 at 4.1 eV, 2.0 at 5.0 eV and 2.0 at 8.0 eV.", "Light of 589 nm lies above the direct gap, so the index there is the real part of a complex one, which we haven't tested and which can change fast with the wavelength. The mean index doesn't rise from 656 nm to 486, where it is 1.87 and 1.66, so it has no Abbe number.", "Sunlight (AM1.5G) offers 24.6 mA/cm² above the band gap of 1.63 eV, of which a film 500 nm thick on a mirror, with no reflection at its front, absorbs 18.5. With only the radiative loss of a perfect absorber with that gap, a film's efficiency would be 22.6%. That is as uncertain as the absorption near the edge.", "The shift exceeds the gap that it corrects, so the strength of the absorption near the edge is uncertain. Where that absorption is strong, the index is uncertain too, even at long wavelengths. In a magnet one shift for all transitions is crude, and those within an ion's own shell, which colour many such crystals, are missing.", "The remaining notes are on the crystal's structure and ground state.", "The magnetic order is undecided, since the lowest states are too close to rank with confidence."]}, "run_times": {"this_property": ["HSE06 single point with band energies (76 atoms, 8 k-points, bands at 8 k-points, spin-polarised): 3.5 min on 32 vCPUs (AMD EPYC).", "r²SCAN+U single point with independent-particle optics (76 atoms, 64 k-points, 484 bands, k·p interpolation between the k-points, spin-polarised): 6.0 min on 16 vCPUs (AMD EPYC).", "r²SCAN+U single point with independent-particle optics (76 atoms, 64 k-points, 1 k-point for the optics, 125 empty bands, spin-polarised): 9.6 min on 16 vCPUs (AMD EPYC).", "Together these used 6.0 vCPU-hours."]}}